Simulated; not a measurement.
{"formula": "Rb2BaMo2O8", "space_group": "R-3m", "property": "Seebeck coefficient against doping and temperature", "of": {"carriers": "holes"}, "method": {"name": "Boltzmann equation at a constant relaxation time, on r²SCAN's bands with spin–orbit coupling", "program": "The DFT code and BoltzTraP2 26.3.1", "known_error": "In our only tests with gaps over 1 eV in r²SCAN, on three oxides and TiCoSb, whose gaps reach 2.2 eV, it fell short of all 14 measured coefficients, typically by a third."}, "notes": ["BoltzTraP2 interpolated the bands from 45 k-points that symmetry leaves distinct, and misses further points near the edges by about 2 meV.", "Each mass is that of one parabolic band with as many holes and the same conductivity or Seebeck coefficient.", "The values without an axis are for grains of all orientations side by side.", "While one sign of carrier conducts, the coefficient depends on how the relaxation time changes with energy, and not on its length. The second set of values has scattering in proportion to the density of states, which in doped crystals missed measurements by more, nearly always falling short, and sometimes had the wrong sign.", "Doping only moves the Fermi level in the static crystal's bands, which is crude at 10²¹ per cm³. Phonon drag and polarons are left out, and whether the crystal can be so doped or so heated isn't calculated.", "The remaining notes are on the crystal's structure and ground state.", "In a wide-gap oxide of Ti, V, Nb, Ta, Mo or W, the gap in r²SCAN is typically 0 to 15% below the measured edge of absorption, by our tests."], "caution": "Some of these results are doubtful; see the notes after them.", "structure": {"cell": {"a": 6.072, "c": 22.213}, "sites": [["Rb", "6c", 0, 0, 0.1965], ["Ba", "3a", 0, 0, 0], ["Mo", "6c", 0, 0, 0.4013], ["O", "6c", 0, 0, 0.3221], ["O", "18h", 0.1597, 0.8403, 0.5733]], "relaxed_in": "r²SCAN", "starting_structure": "a calculated one from the Materials Cloud three-dimensional crystals database, as copied in the data set Massive Atomic Diversity"}, "values": {"net_doping_per_cm3": [1e+18, 1e+19, 1e+20, 1e+21], "seebeck_coefficient_microvolt_per_K": {"300 K": [741, 543, 347, 170], "600 K": [837, 639, 441, 246], "900 K": [885, 686, 488, 291]}, "seebeck_coefficient_with_scattering_by_density_of_states_microvolt_per_K": {"300 K": [659, 461, 264, 83], "600 K": [766, 568, 370, 177], "900 K": [831, 632, 434, 239]}, "seebeck_coefficient_by_axis_microvolt_per_K": {"a": {"300 K": [736, 537, 341, 163], "600 K": [829, 631, 433, 238], "900 K": [877, 678, 480, 283]}, "c": {"300 K": [813, 615, 422, 247], "600 K": [898, 700, 502, 304], "900 K": [930, 731, 533, 334]}}, "conductivity_over_relaxation_time_1e18_per_ohm_m_s": {"300 K": [0.004, 0.04, 0.39, 3.3], "600 K": [0.0021, 0.02, 0.2, 1.9], "900 K": [0.0013, 0.013, 0.13, 1.3]}, "conductivity_over_relaxation_time_by_axis_1e18_per_ohm_m_s": {"a": {"300 K": [0.0056, 0.056, 0.55, 4.5], "600 K": [0.0027, 0.027, 0.27, 2.5], "900 K": [0.0017, 0.017, 0.17, 1.6]}, "c": {"300 K": [0.0008, 0.008, 0.08, 0.83], "600 K": [0.00073, 0.0073, 0.073, 0.72], "900 K": [0.00061, 0.0061, 0.061, 0.6]}}, "fermi_level_below_the_valence_band_top_eV": {"300 K": [-0.16, -0.1, -0.04, 0.03], "600 K": [-0.4, -0.28, -0.16, -0.04], "900 K": [-0.66, -0.48, -0.3, -0.12]}, "conductivity_mass_in_electron_masses": {"300 K": [7.0, 7.1, 7.2, 8.5], "600 K": [14, 14, 14, 15], "900 K": [21, 21, 21, 22]}, "seebeck_mass_in_electron_masses": {"300 K": [6.8, 6.8, 6.9, 7.4], "600 K": [7.2, 7.2, 7.2, 7.1], "900 K": [6.9, 6.9, 6.9, 6.8]}, "highest_power_factor_over_relaxation_time_1e10_W_per_m_K2_s": {"300 K": 9.6, "600 K": 11, "900 K": 11}, "doping_at_that_power_factor_per_cm3": {"300 K": 1e+21, "600 K": 1e+21, "900 K": 1e+21}, "seebeck_coefficient_at_that_power_factor_microvolt_per_K": {"300 K": 170, "600 K": 246, "900 K": 291}, "gap_of_these_bands_eV": 4.94}, "ground_state": {"method": "r²SCAN", "program": "dft", "energy_above_hull_meV_per_atom": 0, "magnetic_order": "none"}, "notes_on_the_results": {"notes": ["The holes are so heavy that they may hop rather than move in bands, which the calculation assumes.", "The bands have a gap of 4.94 eV, against a gap of 4.94 eV without spin–orbit coupling.", "Within 0.3 eV of their top, the valence bands have maxima at Γ (one valley), at the zone-boundary point k = (0, 0, 1.5) (one valley, 0.06 eV lower), at the zone-boundary point k = (0, 0, 1.5) (one valley, 0.11 eV lower), at the zone-boundary point k = (0, 0, 1.5) (one valley, 0.14 eV lower) and further off at other points. Here k is in the reciprocal axes of the conventional cell. Valleys with a barrier of under 15 meV between them count as one.", "The highest power factor is sought among the dopings of 10¹⁷ to 10²¹ per cm³ that give the coefficient the carriers' own sign, and leave the Fermi level within 0.5 eV of the gap. At 300, 600 and 900 K it is still rising at one of those limits."]}, "run_times": {"this_property": ["r²SCAN+SOC single point with band energies, 2 runs (13 atoms, 49 k-points): 12 s (bands at 28 k-points) and 19 s (bands at 57 k-points) on 16 vCPUs (Intel Xeon).", "BoltzTraP2, band interpolation and Boltzmann transport (13 atoms, 17 bands, 45 irreducible k-points): 6 s on 4 vCPUs (Intel Xeon).", "BoltzTraP2, band interpolation and search for valleys (13 atoms, 17 bands, 45 irreducible k-points): 3 s on 4 vCPUs (Intel Xeon).", "Together these used 8.9 vCPU-minutes."]}}